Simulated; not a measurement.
{"property": "adsorption energy", "adsorbate": "TiCl4", "adsorbate_name": "titanium tetrachloride", "adsorbate_formula": "Cl4Ti", "surface": "TiN(111), with a full layer of O in the places of the next N, and H on one O in three", "series": ["Adsorption of the compounds MCl4 on TiN(111), with a full layer of O in the places of the next N, and H on one O in three, changing the central atom M", "Adsorption of TiCl4 on the metals, nitrides and oxides that meet in selective deposition, changing the surface", "Adsorption of TiCl4 on TiN(111), changing how the surface is ended"], "definition": "The energy of the slab with one adsorbate, less those of the relaxed clean slab and the free adsorbate, so that a negative one means binding. It has no zero-point, thermal or spin–orbit term.", "method": "Plane-wave PAW DFT, with a dipole correction and Gaussian smearing of 0.2 eV, extrapolated to none. r²SCAN+rVV10 relaxed the slabs at a cutoff of 570 eV with a shifted 2×2 mesh, and their energies are single points with a shifted 3×3 mesh. rev-vdW-DF2 and vdW-DF2 each relaxed the lowest structure and its references again, with no search of its own (so a looser form may be lower in it) and with the slab scaled to its own lattice, at 510 eV (570 for vdW-DF2). The free adsorbate is in a box, at Γ with 0.01 eV of smearing. The DFT code's cutoffs are the middle of a smooth edge, and its single points have its search for lower electronic states. The slab's runs have no spin, and that with the adsorbate was tested for a magnetic state.", "slab": "The slab was cut from the bulk crystal, with 7 atomic layers, of which 4 are Ti. The lowest 3 are held at the bulk's places. A held layer of O covers its back. Its cell has 48 Ti, 36 N, 24 O and 4 H, and one adsorbate on one side, which is 1.08 per nm².", "search": "The learned potential PET-MAD with D3 and another learned potential proposed poses from 208 starts and 48 further moves. DFT took a few steps in 10 trials, and went on to relax 3. The search was for the whole molecule, and didn't look for its reactions, whose products may lie much lower. Starts were put in contact, so a barrier may lie between the gas and a structure here.", "known_errors": "This sort of face wasn't checked against measurements. On others r²SCAN+rVV10 mostly bound small adsorbates too strongly, with mean errors of 23% for atoms, radicals and CO on bare metals, 31% for other molecules there and 41% on bare conducting compounds. Against the RPA on its own structures, on Cu, Ru, Mo and TiN, r²SCAN+rVV10 bound molecules more strongly by 0.42 eV on average (44%, in 38 cases), and atoms and radicals by 0.45 eV (12%, in 17). rev-vdW-DF2 did so by 21% and 13%. In 70 random cases, two searches that were at least as thorough as this one differed by over 0.05 eV in five (by up to 1.2 eV, or about 50%), and in a sixth only one of them found a minimum with the molecule whole. So a lower structure is missed in a few per cent or more. In 25 cases, 1.3 to 2 times the area moved the energy by 0.02 eV on average (1%), and 0.19 at most. On ten metallic faces two more held layers moved CO's and O's energies by 0.06 eV on average (2%), and by 0.13 at most.", "notes": ["The full, ordered layer is an idealised ending."], "adsorption_energy_eV": {"r²SCAN+rVV10": -0.91, "rev-vdW-DF2": -0.73, "vdW-DF2": -0.48}, "agreement": "The 3 functionals agree on the sign. They span 0.43 eV, or 47% of r²SCAN+rVV10's value.", "log10_of_the_desorption_rate_per_s": {"about": "Only an estimate, which takes the binding energy for the barrier. Its prefactor of 1e16 per second is assumed, and could be off by two or three powers of ten. Each 0.1 eV of error in the energy is about another, and r²SCAN+rVV10 mostly binds too strongly, so the true rate is probably higher, and may lie outside the range. A reaction may come first.", "150 °C": {"r²SCAN+rVV10": 5, "range_over_the_functionals": [5, 10]}, "300 °C": {"r²SCAN+rVV10": 8, "range_over_the_functionals": [8, 12]}}, "in_r²SCAN+rVV10": {"geometry": {"about": "A bond here is a distance within 0.4 Å of the sum of two covalent radii, or 0.3 Å with H.", "binding": "Its Ti is bonded to 1 O of the surface. It accepts 3 hydrogen bonds.", "bonds_to_the_surface": {"adsorbate Ti (which had bonds to 4 Cl) to surface O (which had bonds to 3 Ti)": {"ang": [1.9], "bond_index_ICOBI": [0.77]}}, "hydrogen_bonds_ang": [{"surface O–H···Cl": 1.99}, {"surface O–H···Cl": 2.07}, {"surface O–H···Cl": 2.07}], "height_of_its_lowest_Ti_over_the_outermost_O_ang": 2.12, "its_most_changed_bonds_free_and_adsorbed_ang": {"Ti–Cl": [[2.172, 2.321], [2.172, 2.321], [2.172, 2.32], [2.172, 2.241]]}, "largest_move_in_the_slab_but_for_H_ang": {"O": 0.25}, "shortest_distance_to_its_periodic_images_ang": 5.81}, "parts_of_the_energy_eV": {"straining_the_slab": 0.72, "straining_the_adsorbate": 2.78, "between_its_periodic_images_without_the_slab": 0.01, "joining_the_two_in_those_shapes": -4.42}, "rVV10's_term_within_the_whole_eV": -0.55, "bader_charges_e": {"net_on_the_adsorbate's_atoms": -0.18, "at_its_closest_bonds_before_and_after": {"adsorbate Ti (which had bonds to 4 Cl)": [2.03, 2.11], "surface O (which had bonds to 3 Ti)": [-1.23, -1.31]}}, "dipole_of_the_free_adsorbate_debye": 0.0, "work_function_clean_and_covered_eV": [3.53, 5.64], "vibrations": {"about": "Harmonic and unscaled. The slab is fixed but for atoms bonded to the adsorbate (unless 6.5 or more times as heavy as their partner), so some modes are partly the slab's. The zero-point change is with all of it fixed. The adsorbed list has only modes with over 12% of their kinetic energy on the adsorbate, so it may lack the Ti–O stretching against the surface, in which mostly the slab's lighter atom moves. Modes against the surface are rough, and those under 100 cm⁻¹ aren't listed.", "free_per_cm": [505, 502, 502, 384, 133, 133, 133, 113, 113], "adsorbed_per_cm": [567, 424, 383, 361, 344, 342, 254, 231, 209, 182, 181, 145, 135, 126], "change_of_zero_point_energy_on_adsorption_eV": 0.03}, "other_relaxed_structures": [{"binding": "No atom of it is within bonding distance of the surface. It accepts 3 hydrogen bonds.", "energy_from_the_same_zero_eV": -0.76}], "structure": {"about": "In Å, from the slab's nearest atom, with z along the outward normal.", "cell_ang": [[10.347, 0.0, 0.0], [-5.174, 8.961, 0.0], [0.0, 0.0, 31.0]], "adsorbate": ["Ti -0.04 -0.03 1.90", "Cl -1.90 -1.10 2.56", "Cl 1.10 -1.98 2.40", "Cl 1.86 1.07 2.65", "Cl -1.16 1.95 2.40"], "nearest_atoms_of_the_slab": ["O 0.00 0.00 0.00", "H 2.52 1.45 0.81", "H 0.15 -2.90 0.81", "H -2.43 1.57 0.81", "O 2.61 1.51 -0.18", "O -2.58 -1.50 -0.30", "O -2.59 1.50 -0.17", "O 0.01 -3.00 -0.17", "O 0.01 3.00 -0.29", "O 2.61 -1.48 -0.29", "Ti -1.70 -0.04 -1.29", "Ti 0.91 -1.45 -1.29", "Ti 0.83 1.52 -1.29", "Ti -1.68 3.06 -1.27"]}}, "as_the_other_functionals_relaxed_it": {"rev-vdW-DF2": {"lattice_longer_by_percent": 0.1, "bond_from_its_Ti_to_O_ang": 1.91}, "vdW-DF2": {"lattice_longer_by_percent": 2.5, "bond_from_its_Ti_to_O_ang": 1.97}}, "orbital_levels_from_the_vacuum_eV": {"about": "An empty level within 1.2 eV of the vacuum is left out.", "r²SCAN+rVV10": {"free_adsorbate": {"highest_filled": -8.6, "lowest_empty": -4.53}}}, "runs_below": "They are those on the slab with its adsorbate, and any that ran out of memory. The references' had like inputs, and are left out with their warnings. The first steps were stopped after six on purpose, which the DFT code can call a failure.", "run_times": ["relaxations with a learned potential, and not DFT (117 atoms): 14 s on one shared H100.", "search for poses with the learned potential PET-MAD-S 1.6.0 and D3 (117 atoms): 1,243 s on 16 vCPUs (AMD EPYC).", "r²SCAN+rVV10 first steps from several poses in the DFT code, 3 runs (117 atoms): 545 to 1,049 s each on 8 vCPUs (AMD EPYC).", "r²SCAN+rVV10 relaxation, 2 runs (117 atoms): 235 to 251 s each on 8 vCPUs (AMD EPYC).", "r²SCAN+rVV10 forces at displaced structures, for vibrations, in the DFT code (117 atoms): 2,875 s on 8 vCPUs (AMD EPYC).", "r²SCAN+rVV10 single point (117 atoms): 1,328 s on 16 vCPUs (AMD EPYC).", "r²SCAN+rVV10 single point (117 atoms): 679 s on 8 vCPUs (AMD EPYC).", "run in the DFT code that needed more memory: 444 s on 8 vCPUs (AMD EPYC).", "rev-vdW-DF2 relaxation (117 atoms): 188 s on 8 vCPUs (AMD EPYC).", "rev-vdW-DF2 single point (117 atoms): 141 s on 8 vCPUs (AMD EPYC).", "vdW-DF2 relaxation (117 atoms): 212 s on 8 vCPUs (AMD EPYC).", "vdW-DF2 single point (117 atoms): 86 s on 16 vCPUs (AMD EPYC)."]}